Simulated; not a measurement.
{"material": "amorphous SiO₂/largely crystalline HfO₂ with an oxide layer of 75% Pa and 25% V", "family": "dipole layers between amorphous silica and largely crystalline hafnia", "design": {"dopant": "V", "codopant": "Pa", "share": 75}, "added_cations_1e14_per_cm2": {"Pa": 5.44, "V": 1.81}, "method": "Learned potentials made this structure. NEP89 quenched the two films, and PET-MAD relaxed them, and then, with every mass set to 25 u, melted the middle of the stack at 5000 K, held it at 3200 K for 4.5 ps, cooled it to 1400 K in 9 ps and then to 100 K, and relaxed it. r²SCAN at 500 eV (PAW, Γ point, dipole correction) then relaxed it for up to 12 steps, towards 0.12 eV/Å. Atoms tagged 0 stayed where the potentials put them, and those tagged 2 moved as one body. The undoped stacks' and crystalline oxides' values were calculated beforehand in the DFT code, with the same PAW files. A threshold shift is the vacuum step of a blank, which is the same stack with a layer of HfO₂, less this stack's.", "check_against_measurements": "This method missed its check: for six elements, differences between mean shifts were 0.32 V off, where 0.25 was allowed and predicting no change gives 0.44. That supports a large change's direction, and not its size. The other quantities are unchecked. No measured shift was compared for Pa. No measured shift was compared for V.", "limits": "There is no silicon channel, gate metal or fixed charge, and the layer was put at the interface by hand. The potentials have no explicit long-range electrostatics. PET-MAD's energies favour large dipoles more than r²SCAN's do, so it probably exaggerates differences between layers. The slab's free faces can set its gap. The melt's height is fixed by an assumed volume for each oxide, which the added thickness mostly repeats.", "note": "This is one small glass. Its step scatters from glass to glass by 0.6 to 1.2 V, depending on the layer, so only the mean of many is a prediction. A state's shares are as the DFT code divides it among the atoms, and another division would give other shares.", "zero_of_the_shifts": "The blank only adds HfO₂ to HfO₂, which should shift nothing, yet its vacuum step lies 0.26 ± 0.05 V from that of the stack with no layer, for an unknown cause. So the zero of these shifts is unsure by about that much, and those from the blank were mostly more negative than the measured ones.", "threshold_shift_of_all_cells_V": {"mean": -0.267, "standard_error": 0.06, "cells": 127, "mean_from_the_stack_with_no_layer": -0.001}, "r2SCAN": {"vacuum_step_hafnia_less_silica_eV": -1.201, "slab_gap_eV": 2.79, "highest_filled_state_shares": {"O": 0.93, "Si": 0.0, "Hf": 0.04, "Pa": 0.02, "V": 0.0}, "lowest_empty_state_shares": {"O": 0.25, "Si": 0.0, "Hf": 0.03, "Pa": 0.07, "V": 0.65}, "threshold_shift_V": 0.747, "largest_force_left_eV_per_angstrom": 0.778, "dopants": {"Pa": {"effective_coordination_number": 5.65, "oxygen_bond_angstrom": 2.199, "share_of_its_oxygens_on_Si": 0.22, "share_of_its_oxygens_on_Hf": 0.63}, "V": {"effective_coordination_number": 3.84, "oxygen_bond_angstrom": 1.716, "share_of_its_oxygens_on_Si": 0.0, "share_of_its_oxygens_on_Hf": 0.57}}, "Si_O_Si_bridges": 45, "oxygens_on_one_Si": 7, "O_O_bonds": 0}, "structure_from_the_learned_potentials": {"cell_angstrom": [10.5, 10.5, 30.0], "elements": "O O Si Si Si O O O Si O O Si O O Si O Si O Si Si O O O O O Si O Si O O O O Si O Si Si O O Si O O O O Si O O O O O O Si O O Si O O O O O O Si O Si O Si Si O O O Si Si O O O O O O O Hf O O Hf O Hf O Hf Hf O Hf O Hf Hf O O Hf O O O Hf O O O O O O Hf O O Hf O O Hf O O Hf O Hf O Hf O Hf Hf Hf O Hf O Hf O O O Hf O O O O O O O O O Hf O O Hf O O O O Pa V Pa O Pa O O O Pa O O O O Pa O V Pa O O O O O O O", "tags": "1110001110011001101110100001111000000010001001111010111100111110101110002211112111212211122112112221222112211121111121111221221112121211221111121111111111111111111111111111", "positions_angstrom": [[6.867, 1.468, 10.683], [10.281, 1.298, 8.996], [0.618, 5.988, 11.14], [5.177, 0.056, 6.949], [10.236, 8.836, 7.334], [8.065, 0.122, 8.648], [7.238, 3.921, 15.907], [1.503, 10.368, 10.443], [7.738, 1.736, 12.066], [1.141, 4.42, 7.728], [4.697, 5.555, 5.768], [0.228, 3.1, 11.701], [7.835, 0.318, 12.892], [2.021, 5.082, 5.363], [1.091, 3.98, 6.162], [1.521, 6.078, 12.461], [4.0, 0.893, 12.37], [6.965, 6.523, 6.911], [9.428, 0.007, 9.457], [4.715, 4.116, 9.383], [1.342, 6.302, 9.701], [5.476, 10.496, 8.512], [8.089, 6.899, 9.31], [4.266, 1.364, 6.549], [8.49, 2.088, 6.919], [3.159, 6.142, 5.894], [2.283, 10.496, 5.578], [5.506, 1.049, 9.827], [10.425, 4.536, 11.025], [1.309, 2.4, 10.64], [5.256, 4.939, 10.658], [9.384, 10.019, 6.538], [2.674, 8.983, 6.092], [4.204, 9.258, 6.669], [2.622, 1.268, 6.562], [8.585, 3.684, 6.575], [8.774, 4.814, 7.755], [2.877, 6.382, 7.481], [1.309, 1.206, 9.525], [6.706, 0.15, 6.342], [2.934, 7.616, 5.21], [1.292, 8.655, 6.923], [8.531, 8.785, 13.94], [8.154, 0.487, 7.07], [1.854, 2.555, 5.983], [7.874, 8.475, 11.612], [3.154, 4.467, 9.246], [4.322, 2.493, 12.371], [4.897, 2.501, 9.396], [9.471, 7.399, 7.142], [5.355, 3.244, 13.424], [7.084, 4.106, 5.984], [7.489, 5.878, 11.651], [8.9, 9.619, 12.413], [9.221, 2.423, 11.873], [3.321, 8.069, 17.073], [10.009, 3.853, 5.729], [5.543, 4.683, 8.132], [2.341, 8.599, 12.25], [9.899, 7.051, 11.256], [8.327, 7.053, 10.908], [5.504, 4.842, 13.184], [1.52, 9.943, 12.017], [2.164, 1.002, 8.121], [5.882, 5.753, 11.899], [2.068, 5.464, 8.544], [9.22, 10.439, 10.995], [2.427, 0.642, 12.712], [6.844, 2.645, 13.105], [8.352, 6.4, 7.774], [6.032, 5.204, 6.658], [10.206, 9.215, 8.915], [9.426, 3.157, 23.146], [1.92, 10.018, 22.527], [7.273, 1.16, 19.85], [3.654, 4.99, 16.952], [0.073, 8.16, 17.531], [9.987, 6.327, 19.222], [3.363, 8.418, 22.975], [7.514, 4.258, 18.539], [10.306, 4.812, 21.34], [8.811, 7.948, 18.933], [10.005, 8.502, 24.79], [5.79, 3.465, 21.699], [1.951, 1.423, 24.452], [3.132, 1.382, 22.789], [2.078, 7.441, 13.843], [5.054, 5.482, 21.895], [4.411, 6.691, 16.058], [4.18, 3.2, 22.941], [8.737, 1.239, 22.941], [3.025, 8.216, 19.155], [2.09, 1.461, 20.95], [6.861, 4.574, 23.686], [5.946, 10.422, 21.898], [3.156, 5.868, 14.61], [9.817, 6.852, 22.904], [7.263, 7.565, 24.717], [5.988, 6.438, 23.765], [2.306, 3.064, 18.881], [9.931, 9.993, 22.65], [1.556, 3.374, 22.652], [2.032, 8.47, 24.605], [6.848, 1.828, 22.457], [1.899, 6.242, 18.765], [0.677, 6.744, 24.365], [1.774, 6.634, 22.667], [6.218, 7.299, 14.95], [5.78, 7.231, 20.707], [4.488, 6.668, 19.168], [1.943, 4.849, 24.675], [3.686, 1.536, 19.354], [1.962, 1.916, 15.396], [8.02, 9.145, 17.444], [0.399, 10.229, 20.744], [3.522, 7.805, 21.087], [8.77, 5.062, 22.906], [7.694, 4.01, 21.165], [0.992, 3.196, 20.627], [0.549, 6.921, 15.276], [0.909, 6.374, 20.676], [3.074, 4.994, 22.966], [0.563, 3.206, 24.346], [0.059, 9.685, 12.802], [8.433, 8.361, 23.312], [9.947, 1.241, 24.633], [0.383, 6.069, 17.284], [9.774, 1.696, 21.114], [1.218, 8.444, 20.182], [7.43, 10.155, 23.309], [3.581, 4.866, 18.924], [9.967, 5.032, 24.686], [5.294, 9.82, 16.384], [5.447, 8.21, 22.528], [7.459, 6.8, 22.224], [2.389, 4.873, 20.822], [3.993, 6.585, 24.027], [4.358, 10.342, 23.213], [10.221, 0.223, 16.29], [6.151, 9.251, 20.266], [8.419, 2.798, 19.721], [4.69, 1.387, 21.173], [4.788, 3.546, 19.866], [0.739, 10.091, 24.239], [3.936, 8.256, 14.555], [1.021, 3.297, 13.106], [4.807, 0.092, 13.557], [3.709, 10.02, 19.346], [9.932, 8.847, 15.647], [7.423, 5.154, 17.14], [2.361, 3.795, 14.756], [4.493, 3.093, 14.786], [6.637, 0.157, 18.014], [9.191, 9.222, 20.351], [7.236, 0.953, 15.631], [0.991, 4.285, 16.454], [0.649, 1.893, 17.315], [4.51, 0.338, 10.925], [0.418, 0.623, 18.925], [10.255, 3.317, 18.993], [7.253, 6.949, 19.439], [6.056, 8.719, 13.648], [8.406, 1.923, 17.699], [8.083, 2.33, 16.017], [3.361, 10.153, 15.787], [5.223, 1.574, 18.037], [6.052, 6.079, 17.124], [2.641, 0.768, 17.458], [1.625, 9.265, 14.986], [8.86, 6.138, 16.885], [5.376, 7.271, 12.199], [9.594, 2.52, 15.397]]}, "structure_after_r2SCAN": {"cell_angstrom": [10.5, 10.5, 30.0], "elements": "O O Si Si Si O O O Si O O Si O O Si O Si O Si Si O O O O O Si O Si O O O O Si O Si Si O O Si O O O O Si O O O O O O Si O O Si O O O O O O Si O Si O Si Si O O O Si Si O O O O O O O Hf O O Hf O Hf O Hf Hf O Hf O Hf Hf O O Hf O O O Hf O O O O O O Hf O O Hf O O Hf O O Hf O Hf O Hf O Hf Hf Hf O Hf O Hf O O O Hf O O O O O O O O O Hf O O Hf O O O O Pa V Pa O Pa O O O Pa O O O O Pa O V Pa O O O O O O O", "tags": "1110001110011001101110100001111000000010001001111010111100111110101110002211112111212211122112112221222112211121111121111221221112121211221111121111111111111111111111111111", "positions_angstrom": [[6.922, 1.408, 10.692], [10.296, 1.293, 9.073], [0.624, 5.864, 11.072], [5.177, 0.056, 6.949], [10.236, 8.836, 7.334], [8.065, 0.122, 8.648], [7.921, 3.859, 15.718], [1.539, 10.29, 10.41], [7.885, 1.568, 12.032], [1.141, 4.42, 7.728], [4.697, 5.555, 5.768], [0.353, 2.992, 11.704], [7.899, 0.152, 12.883], [2.021, 5.082, 5.363], [1.091, 3.98, 6.162], [1.647, 5.909, 12.282], [4.091, 0.722, 12.398], [6.965, 6.523, 6.911], [9.428, -0.006, 9.458], [4.714, 4.082, 9.366], [1.255, 6.293, 9.633], [5.476, 10.496, 8.512], [8.11, 6.895, 9.307], [4.266, 1.364, 6.549], [8.49, 2.088, 6.919], [3.159, 6.142, 5.894], [2.283, 10.496, 5.578], [5.545, 1.022, 9.83], [10.46, 4.4, 11.001], [1.45, 2.333, 10.643], [5.287, 4.823, 10.667], [9.384, 10.019, 6.538], [2.674, 8.983, 6.092], [4.204, 9.258, 6.669], [2.622, 1.268, 6.562], [8.585, 3.684, 6.575], [8.774, 4.814, 7.755], [2.877, 6.382, 7.481], [1.346, 1.155, 9.533], [6.706, 0.15, 6.342], [2.934, 7.616, 5.21], [1.292, 8.655, 6.923], [8.669, 8.61, 13.918], [8.154, 0.487, 7.07], [1.854, 2.555, 5.983], [7.911, 8.341, 11.642], [3.159, 4.484, 9.268], [4.423, 2.326, 12.509], [4.914, 2.467, 9.409], [9.471, 7.399, 7.142], [5.577, 3.079, 13.441], [7.084, 4.106, 5.984], [7.594, 5.711, 11.581], [8.986, 9.473, 12.407], [9.374, 2.252, 11.869], [3.687, 7.66, 16.838], [10.009, 3.853, 5.729], [5.543, 4.683, 8.132], [2.416, 8.442, 12.111], [9.929, 6.934, 11.297], [8.372, 6.949, 10.896], [5.717, 4.662, 13.155], [1.607, 9.8, 11.955], [2.164, 1.002, 8.121], [5.998, 5.591, 11.871], [2.068, 5.464, 8.544], [9.222, 10.32, 10.99], [2.508, 0.478, 12.684], [7.048, 2.484, 13.119], [8.352, 6.4, 7.774], [6.032, 5.204, 6.658], [10.206, 9.215, 8.915], [9.749, 2.542, 22.846], [2.243, 9.402, 22.227], [7.416, 0.803, 19.186], [3.568, 4.596, 16.607], [0.342, 7.761, 17.35], [10.231, 5.908, 19.026], [3.686, 7.803, 22.676], [7.776, 3.714, 18.296], [10.624, 4.226, 21.074], [8.99, 7.464, 18.598], [10.328, 7.886, 24.491], [6.065, 2.811, 21.335], [2.274, 0.808, 24.152], [3.455, 0.766, 22.489], [2.322, 7.168, 13.64], [5.374, 4.85, 21.577], [4.64, 6.246, 15.724], [4.503, 2.584, 22.642], [9.06, 0.623, 22.642], [3.341, 7.686, 18.904], [2.403, 0.851, 20.641], [7.184, 3.959, 23.387], [6.257, 9.759, 21.605], [3.385, 5.51, 14.273], [10.14, 6.236, 22.605], [7.586, 6.949, 24.417], [6.311, 5.823, 23.466], [2.576, 2.445, 18.545], [10.254, 9.378, 22.351], [1.878, 2.758, 22.353], [2.355, 7.854, 24.306], [7.208, 1.168, 21.99], [2.142, 5.725, 18.506], [1.0, 6.129, 24.066], [2.097, 6.018, 22.367], [6.438, 6.892, 14.825], [6.109, 6.604, 20.385], [4.745, 6.066, 18.884], [2.266, 4.233, 24.375], [3.991, 0.931, 19.067], [2.427, 1.547, 15.433], [8.386, 8.774, 17.081], [0.667, 9.656, 20.446], [3.862, 7.189, 20.8], [9.093, 4.446, 22.607], [7.968, 3.436, 20.864], [1.308, 2.612, 20.348], [0.862, 6.525, 15.12], [1.183, 5.819, 20.414], [3.397, 4.379, 22.667], [0.886, 2.591, 24.047], [0.154, 9.533, 12.757], [8.756, 7.746, 23.012], [10.27, 0.626, 24.334], [0.618, 5.65, 17.057], [10.018, 1.105, 20.832], [1.567, 7.921, 19.927], [7.753, 9.539, 23.01], [3.811, 4.314, 18.596], [10.29, 4.417, 24.387], [5.761, 9.268, 15.846], [5.77, 7.594, 22.229], [7.78, 6.196, 21.885], [2.68, 4.276, 20.481], [4.316, 5.969, 23.727], [4.681, 9.727, 22.914], [10.476, -0.133, 15.996], [6.639, 8.571, 20.038], [8.743, 2.28, 19.433], [5.012, 0.784, 20.879], [5.03, 2.921, 19.492], [1.062, 9.476, 23.94], [4.156, 7.924, 14.357], [1.21, 3.187, 13.085], [4.861, -0.144, 13.557], [4.162, 9.422, 19.14], [10.215, 8.462, 15.484], [7.653, 4.906, 17.141], [2.635, 3.49, 14.71], [4.823, 2.993, 14.858], [6.983, -0.12, 17.328], [9.494, 8.627, 20.078], [7.288, 0.89, 15.45], [1.036, 3.785, 16.257], [0.854, 1.453, 17.117], [4.583, 0.271, 10.923], [0.543, 0.204, 18.714], [10.566, 2.889, 18.778], [7.452, 6.261, 18.878], [6.261, 8.477, 13.663], [8.95, 1.675, 17.232], [8.448, 2.174, 15.604], [3.621, 9.799, 15.708], [5.139, 0.849, 17.388], [6.025, 5.253, 16.853], [2.667, -0.039, 17.377], [1.88, 8.899, 14.857], [9.068, 5.971, 16.766], [5.505, 7.105, 12.182], [9.792, 2.034, 14.741]]}, "run_times": ["melt and quench of 2 cells with the learned potential PET-MAD, 64 runs (172 atoms): 1,989 to 6,439 s each on 4 vCPUs (AMD EPYC, Intel Xeon).", "r²SCAN relaxation, 128 runs (172 atoms): 423 to 2,079 s each on 16 vCPUs (AMD EPYC, Intel Xeon).", "HSE06 single point, 4 runs (172 atoms): 623 to 1,666 s each on 16 vCPUs (AMD EPYC, Intel Xeon)."]}